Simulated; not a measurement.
{"formula": "RbBr", "space_group": "Fm-3m", "property": "the band gap in LAK, TASK, mTASK or HLE17, semilocal stand-ins for a hybrid", "method": {"name": "a meta-GGA made for gaps, starting from the crystal as relaxed in r²SCAN+rVV10", "program": "VASP 6.6.1", "settings": {"functional": "HLE17"}, "run_in": "HLE17", "in_general": "Each meta-GGA is self-consistent on the ground state's structure and magnetic order, without spin–orbit coupling. In our tests against measured gaps, mean errors for s–p semiconductors and wide-gap insulators were: TASK +0.1 and −0.5 eV, mTASK +0.4 and +0.5, LAK −0.2 and −2.4, HLE17 −0.3 and −1.7, and r²SCAN −0.6 and −2.5. All were low for oxides with empty d shells, and TASK averaged −0.7 in oxides and fluorides. VASP gives the levels, and our own scripts find the band edges. Any check in GPAW calls Libxc through a wrapper of our own for LAK and HLE17, and makes some of its PAW files afresh.", "caveats": ["HLE17's authors scaled its exchange and correlation empirically, partly to match semiconductors' measured band gaps, and this crystal may have been among those used."]}, "structure": {"cell": {"a": 6.847}, "sites": [["Rb", "4a", 0, 0, 0], ["Br", "4b", 0.5, 0.5, 0.5]], "relaxed_in": "r²SCAN+rVV10", "starting_structure": "a measured one from the Crystallography Open Database"}, "values": {"band_gap_in_HLE17_in_eV": 5.94, "excess_of_the_least_direct_gap_over_the_band_gap_in_HLE17_in_eV": 0}, "notes_on_the_results": {"notes": ["Band gap in HLE17, by VASP, on the structure that r²SCAN+rVV10 gave: 5.94 eV, direct, at Γ.", "Band gap in r²SCAN+rVV10 itself, by our DFT code in the ground state: 4.86 eV, direct, at Γ."]}, "run_times": {"this_calculation": ["VASP, HLE17 ground state and band-edge search (2 atoms, 5×5×5 k-mesh): 32 s on 16 vCPUs (AMD EPYC)."]}}